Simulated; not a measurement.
{"formula": "PaPuGa6", "space_group": "P-6m2", "property": "relaxed structure and formation energy", "method": {"name": "r²SCAN", "program": "dft", "known_error": "On compounds of Pa to Cm in our tests, with or without rVV10, it missed over 50 measured formation enthalpies by 0.07 to 0.08 eV per atom and 147 volumes by 2.2% on average."}, "notes": ["A learned potential took the relaxation's first steps, and DFT finished it. No distortion of lower symmetry was looked for, except any that an order of spins or orbitals brings, so the crystal may be unstable against one.", "The values with spin–orbit coupling rest on a further run, with no atom moved and the spins started along c. All the others leave it out. With Pa to Cm we haven't tested the coupling's effect on the formation energy against measurement, and it can differ much between functionals and between programs.", "The hull is built from a list of measured and predicted phases of these elements, in the same method. Most of those were relaxed by a learned potential and then loosely by DFT, which in a few left the potential's cell as it was.", "In our tests the cohesive energies of Th to Cm missed by up to 1 eV per atom.", "The density takes Pu's mass number as 244.", "The states at the Fermi level are averaged over about 0.1 eV.", "A label such as Ga1 counts that element's sites, in the structure's order.", "Our list of phases has no other structure of this formula, so none was compared.", "Few compounds of Pa have been made, so a missing competing phase is likelier than usual.", "A partly filled 5f shell has several states in r²SCAN, and a calculation can end in one that is up to 0.1 eV per atom above the lowest, with another gap and another ranking of the magnetic orders. In our tests, r²SCAN's volumes for metals with moments on uranium, plutonium or americium ran from 6% too small to 15% too large.", "The moments on protactinium and plutonium are the spins alone, without the orbital moment, which opposes the spin and is usually as large or larger. The real moments on protactinium and plutonium, and their order, may be quite different, and in many such metals they vanish. With five 5f electrons plutonium's real moment is about 1 μB at most, and with six it is zero, so a larger spin here doesn't mean a larger real moment.", "Protactinium and plutonium have no stable isotopes, so this crystal is radioactive.", "DFT can miss strong correlation in the 5f bands of protactinium and plutonium, so the real states at the Fermi level may be quite different.", "r²SCAN can give a metal moments that are too large, or that the real one lacks, and can choose the wrong order."], "caution": "Some of these results are doubtful; see the notes after them.", "values": {"formation_energy_eV_per_atom": -0.44, "energy_above_hull_meV_per_atom": 0, "cohesive_energy_eV_per_atom": 3.77, "band_gap_eV": 0.0, "states_at_fermi_level_per_eV_per_atom": 0.56, "unenhanced_sommerfeld_coefficient_mJ_per_K2_per_mol_of_atoms": 1.32, "density_g_per_cm3": 9.61, "volume_Å3_per_atom": 19.31, "magnetic_order": "ferrimagnetic", "kind_of_order_is_decided_in_this_method": true, "net_moment_μB_per_formula_unit": 4.59, "formation_energy_with_spin_orbit_eV_per_atom": -0.439, "band_gap_with_spin_orbit_eV": 0.0, "states_at_fermi_level_with_spin_orbit_per_eV_per_atom": 0.83, "dimensions_of_bonding": 3, "is_polar": false, "nearest_neighbours_Å": {"Ga–Ga": 2.73, "Pu–Ga": 3.01, "Pa–Ga": 3.05}, "neighbours": {"Pa": "12 Ga (6 at 3.05 and 6 at 3.16 Å) [distorted anticuboctahedron]", "Pu": "12 Ga (6 at 3.01 and 6 at 3.16 Å) [distorted anticuboctahedron]", "Ga1": "6 Ga (4 at 2.75 and 2 at 2.81 Å), 2 Pu at 3.01 Å and 2 Pa at 3.16 Å", "Ga2": "6 Ga (2 at 2.73 and 4 at 2.75 Å), 2 Pa at 3.05 Å and 2 Pu at 3.16 Å"}, "lowest_mixture_of_other_formulas": [{"formula": "PaGa3", "space_group": "R-3m", "share_of_atoms": 0.5, "formation_energy_eV_per_atom": -0.401, "structure_is_by_analogy": true}, {"formula": "PuGa3", "space_group": "P6_3/mmc", "share_of_atoms": 0.5, "formation_energy_eV_per_atom": -0.475, "structure_is_from": "the Materials Project"}], "energy_above_that_mixture_meV_per_atom": -2}, "structure": {"cell": {"a": 6.31, "c": 4.479}, "sites": [["Pa", "1a", 0, 0, 0], ["Pu", "1d", "1/3", "2/3", 0.5], ["Ga", "3j", 0.518, 0.482, 0], ["Ga", "3k", 0.811, 0.189, 0.5]], "relaxed_in": "r²SCAN", "before_relaxation": {"source": "a calculated one from the Open Quantum Materials Database", "space_group": "P-6m2", "cell": {"a": 6.235, "c": 4.597}, "sites": [["Pa", "1a", 0, 0, 0], ["Pu", "1d", "1/3", "2/3", 0.5], ["Ga", "3j", 0.5146, 0.4854, 0], ["Ga", "3k", 0.816, 0.184, 0.5]]}}, "notes_on_the_results": {"notes": ["The formation energy is relative to tetragonal Pa, distorted δ-Pu (not its usual form, antiferromagnetic in r²SCAN, unlike the real metal) and α-Ga.", "Spin–orbit coupling's change in the states at the Fermi level is so large that it may come from a sharp peak in the density of states, and is then unreliable."]}, "run_times": {"relaxation_and_ground_state": ["The learned potential PET-OMat, first guess at the structure, which DFT may not use (8 atoms): 8 s on 4 vCPUs (AMD EPYC).", "r²SCAN single point, 5 runs (spin-polarised): from 42 s (8 atoms, 384 k-points, light settings) to 2.3 min (8 atoms, 704 k-points) on 4 vCPUs, summing to 6.4 min.", "r²SCAN single point, 5 runs (spin-polarised): from 53 s (16 atoms, 288 k-points) to 11 min (32 atoms, 176 k-points) on 16 vCPUs, summing to 21 min.", "r²SCAN relaxation, 4 runs (spin-polarised): from 45 s (8 atoms, 704 k-points, 5 steps) to 5.4 min (32 atoms, 60 k-points, 5 steps) on 16 vCPUs, summing to 10 min.", "r²SCAN single point with band energies (8 atoms, 704 k-points, bands at 152 k-points, spin-polarised): 70 s on 16 vCPUs (Intel Xeon).", "r²SCAN single point with density of states (8 atoms, 175 k-points, 1,400-point k-mesh for the density of states, spin-polarised): 21 s on 16 vCPUs (AMD EPYC).", "r²SCAN+SOC single point with density of states (8 atoms, 175 k-points, 1,400-point k-mesh for the density of states): 3.3 min on 16 vCPUs (Intel Xeon).", "Together these used 10 vCPU-hours."]}}